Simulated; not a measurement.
{"formula": "KMgH9C2O10", "space_group": "P-1", "property": "Seebeck coefficient against doping and temperature", "of": {"carriers": "electrons"}, "method": {"name": "Boltzmann equation at a constant relaxation time, on r²SCAN's bands with spin–orbit coupling", "program": "The DFT code and BoltzTraP2 26.3.1", "known_error": "In our only tests with gaps over 1 eV in r²SCAN, on three oxides and TiCoSb, whose gaps reach 2.2 eV, it fell short of all 14 measured coefficients, typically by a third."}, "notes": ["BoltzTraP2 interpolated the bands from 175 k-points that symmetry leaves distinct, and misses further points near the edges by about 1 meV.", "Each mass is that of one parabolic band with as many electrons and the same conductivity or Seebeck coefficient.", "The values without an axis are for grains of all orientations side by side. In so low a symmetry the axes are the conductivity's principal ones, which are found anew at each doping and temperature.", "While one sign of carrier conducts, the coefficient depends on how the relaxation time changes with energy, and not on its length. The second set of values has scattering in proportion to the density of states, which in doped crystals missed measurements by more, nearly always falling short, and sometimes had the wrong sign.", "The highest power factor is sought among the dopings of 10¹⁷ to 10²¹ per cm³ that give the coefficient the carriers' own sign, and leave the Fermi level within 0.5 eV of the gap.", "Doping only moves the Fermi level in the static crystal's bands, which is crude at 10²¹ per cm³. Phonon drag and polarons are left out, and whether the crystal can be so doped or so heated isn't calculated.", "The remaining notes are on the crystal's structure and ground state.", "The gap in r²SCAN is typically 20 to 30% too narrow, by our tests."], "caution": "Some of these results are doubtful; see the notes after them.", "structure": {"cell": {"a": 5.305, "b": 6.669, "c": 6.985, "alpha": 116.32, "beta": 90.55, "gamma": 107.5}, "sites": [["K", "1a", 0, 0, 0], ["Mg", "1h", 0.5, 0.5, 0.5], ["H", "1c", 0, 0.5, 0], ["H", "2i", 0.0034, 0.668, 0.4256], ["H", "2i", 0.195, 0.2061, 0.5991], ["H", "2i", 0.3639, 0.7472, 0.8734], ["H", "2i", 0.4245, 0.9176, 0.7609], ["C", "2i", 0.3722, 0.6938, 0.2024], ["O", "2i", 0.1374, 0.2714, 0.51], ["O", "2i", 0.1983, 0.6721, 0.0524], ["O", "2i", 0.2927, 0.5681, 0.2986], ["O", "2i", 0.3919, 0.1597, 0.7564], ["O", "2i", 0.4629, 0.7847, 0.7682]], "relaxed_in": "r²SCAN", "starting_structure": "a calculated one from the Materials Project"}, "values": {"net_doping_per_cm3": [1e+18, 1e+19, 1e+20, 1e+21], "seebeck_coefficient_microvolt_per_K": {"300 K": [-425, -233, -79, null], "600 K": [-516, -319, -141, null], "900 K": [-569, -372, -185, -49]}, "seebeck_coefficient_with_scattering_by_density_of_states_microvolt_per_K": {"300 K": [-376, -188, -52, null], "600 K": [-466, -271, -102, null], "900 K": [-518, -322, -139, 13]}, "seebeck_coefficient_by_axis_microvolt_per_K": {"best conducting": {"300 K": [-425, -232, -80, null], "600 K": [-516, -320, -142, null], "900 K": [-570, -373, -186, -61]}, "second": {"300 K": [-425, -233, -79, null], "600 K": [-516, -320, -142, null], "900 K": [-571, -374, -188, -49]}, "third": {"300 K": [-425, -233, -79, null], "600 K": [-515, -318, -139, null], "900 K": [-566, -369, -180, -32]}}, "conductivity_over_relaxation_time_1e18_per_ohm_m_s": {"300 K": [0.047, 0.47, 4.5, null], "600 K": [0.046, 0.46, 4.4, null], "900 K": [0.044, 0.44, 4.3, 29]}, "conductivity_over_relaxation_time_by_axis_1e18_per_ohm_m_s": {"best conducting": {"300 K": [0.048, 0.48, 4.6, null], "600 K": [0.047, 0.47, 4.6, null], "900 K": [0.045, 0.45, 4.4, 32]}, "second": {"300 K": [0.048, 0.48, 4.6, null], "600 K": [0.046, 0.46, 4.5, null], "900 K": [0.045, 0.45, 4.4, 31]}, "third": {"300 K": [0.045, 0.45, 4.3, null], "600 K": [0.044, 0.44, 4.2, null], "900 K": [0.042, 0.42, 4.0, 24]}}, "fermi_level_above_the_conduction_band_bottom_eV": {"300 K": [-0.06, 0.0, 0.13, null], "600 K": [-0.18, -0.06, 0.11, null], "900 K": [-0.32, -0.14, 0.08, 0.47]}, "conductivity_mass_in_electron_masses": {"300 K": [0.6, 0.6, 0.62, null], "600 K": [0.62, 0.62, 0.64, null], "900 K": [0.64, 0.64, 0.66, 0.98]}, "seebeck_mass_in_electron_masses": {"300 K": [0.59, 0.59, 0.59, null], "600 K": [0.59, 0.59, 0.6, null], "900 K": [0.6, 0.6, 0.6, 0.55]}, "highest_power_factor_over_relaxation_time_1e10_W_per_m_K2_s": {"300 K": 3.2, "600 K": 8.9, "900 K": 15}, "doping_at_that_power_factor_per_cm3": {"300 K": 4e+19, "600 K": 1e+20, "900 K": 2e+20}, "seebeck_coefficient_at_that_power_factor_microvolt_per_K": {"300 K": -131, "600 K": -131, "900 K": -144}, "gap_of_these_bands_eV": 5.79}, "ground_state": {"method": "r²SCAN", "program": "dft", "energy_above_hull_meV_per_atom": 1, "magnetic_order": "none"}, "notes_on_the_results": {"notes": ["The bands have a gap of 5.79 eV, against a gap of 5.79 eV without spin–orbit coupling.", "Within 0.3 eV of their bottom, the conduction bands have minima at Γ (one valley).", "A null Seebeck coefficient at one doping is where the Fermi level would lie over 0.5 eV beyond the gap, which wasn't calculated."]}, "run_times": {"this_property": ["r²SCAN+SOC single point with band energies, 3 runs (23 atoms, 60 k-points): from 11 s (bands at 7 k-points) to 31 s (bands at 102 k-points) on 16 vCPUs (AMD EPYC), summing to 65 s.", "BoltzTraP2, band interpolation and Boltzmann transport (23 atoms, 9 bands, 175 irreducible k-points): 9 s on 4 vCPUs (AMD EPYC).", "BoltzTraP2, band interpolation and search for valleys (23 atoms, 9 bands, 175 irreducible k-points): 4 s on 4 vCPUs (AMD EPYC).", "Together these used 18 vCPU-minutes."]}}